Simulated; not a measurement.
{"formula": "Pb4Zr3TiO12", "space_group": "Pm", "property": "surface energy and band edges", "of": {"face": "(1 0 0)", "terminations": ["half a plane of Pb, with 8 O at 1.63 Å beneath it as cut", "half a plane of Pb, with 3 O at 0.34 Å beneath it as cut"]}, "method": {"name": "r²SCAN on a slab", "program": "dft"}, "notes": ["The cut leaves half of one plane on each side, and a face that ends in a whole plane can have very different values.", "The cut breaks 10.4 Pb–O (2.38 to 2.72 Å), 4.4 Zr–O (2.22 Å) and 1.5 Ti–O (2.44 Å) bonds per nm², besides 8.9 Pb–O (2.83 to 2.95 Å) contacts, for the two new faces together.", "The slab's two sides differ, so its energy and stress are their means, and any pair of numbers is in the order of the terminations.", "The slab is bare and stoichiometric. A learned potential (PET-OMat) chose its cut.", "The values leave out spin–orbit coupling.", "The remaining notes are on the crystal's structure and ground state.", "In a wide-gap oxide of Ti, V, Nb, Ta, Mo or W, the gap in r²SCAN is typically 0 to 15% below the measured edge of absorption, by our tests.", "With spin–orbit coupling a gap in r²SCAN is usually too narrow, so it needn't be nearer the real one than the gap without."], "caution": "Some of these results are doubtful; see the notes after them.", "structure": {"cell": {"a": 4.212, "b": 11.591, "c": 5.823, "beta": 91.01}, "sites": [["Pb", "1a", 0, 0, 0], ["Pb", "1b", -0.0028, 0.5, -0.0048], ["Pb", "2c", 0.9923, 0.2619, 0.4875], ["Zr", "1a", 0.5539, 0, 0.4537], ["Zr", "2c", 0.552, 0.2543, 0.9497], ["Ti", "1b", 0.532, 0.5, 0.451], ["O", "1a", 0.0767, 0, 0.4091], ["O", "1b", 0.1089, 0.5, 0.4264], ["O", "2c", 0.0753, 0.2604, 0.916], ["O", "2c", 0.6038, 0.1205, 0.1707], ["O", "2c", 0.6057, 0.3793, 0.6688], ["O", "2c", 0.6053, 0.1352, 0.6739], ["O", "2c", 0.6121, 0.3836, 0.1927]], "relaxed_in": "r²SCAN", "starting_structure": "a calculated one from the Materials Project", "slab": {"atoms": 100, "thickness_A": 21.1, "surface_cell": {"a": 5.82, "b": 11.59, "gamma": 90.0}}}, "values": {"mean_surface_energy_J_per_m2": null, "ionisation_energy_eV": null, "electron_affinity_eV": null}, "ground_state": {"method": "r²SCAN", "program": "dft", "energy_above_hull_meV_per_atom": 31, "magnetic_order": "none"}, "notes_on_the_results": {"notes": ["As cut, the slab has an electric field inside, from a polar cut or from charge that passes between its sides, and it wasn't relaxed. Another termination of this face needn't have one. Such a field tilts a slab's levels, and makes its energy depend on its thickness. So its figures are unreliable, and none is given as a value."], "on_the_method": {"known_error": "None applies, since it gives no value."}}, "run_times": {"this_property": ["The learned potential PET-OMat, first guess at the structure, which DFT may not use (20 atoms): 15 s on 4 vCPUs (AMD EPYC).", "The learned potential PET-OMat, screening and relaxations of candidate slabs, 5 runs (at most 128 atoms): from 1.7 min (1 face) to 12 min (14 faces) on 16 vCPUs, summing to 22 min.", "r²SCAN single point, 25 runs: from 14 s (40 atoms, 6 k-points, cell with vacuum) to 11 min (120 atoms, 35 k-points, cell with vacuum) on 16 vCPUs (AMD EPYC), summing to 65 min.", "r²SCAN single point (200 atoms, 28 k-points, cell with vacuum): 11 min on 32 vCPUs (AMD EPYC).", "r²SCAN single point, 3 runs (20 atoms): from 17 s (50 k-points) to 26 s (48 k-points) on 4 vCPUs, summing to 61 s.", "r²SCAN relaxation in a fixed cell, 2 runs (6 k-points, cell with vacuum): 49 s (40 atoms, 11 steps) and 90 s (80 atoms, 9 steps) on 16 vCPUs (AMD EPYC).", "r²SCAN single point with band energies (80 atoms, 12 k-points, bands at 29 k-points, cell with vacuum): 2.3 min on 16 vCPUs (AMD EPYC).", "r²SCAN single point with band energies, 2 runs (20 atoms, bands at 1 k-point): 17 s (20 k-points) and 17 s (24 k-points) on 4 vCPUs (AMD EPYC).", "HSE06 single point with band energies (20 atoms, 20 k-points, bands at 5 k-points): 45 s on 16 vCPUs (AMD EPYC).", "HSE06 single point (40 atoms, 6 k-points, cell with vacuum): 18 min on 16 vCPUs (AMD EPYC).", "Together these used 35 vCPU-hours.", "These runs were for 9 cuts of its faces together."]}}